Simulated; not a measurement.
{"material": "amorphous Hf₇₉La₂₁ oxide", "nominal_atomic_percent": {"Hf": 27.29, "La": 7.25, "O": 65.46}, "how_its_cells_were_made": "The learned potential PET-MAD-S 1.6 cooled 6 melts of about 100 atoms (starting temperature 4300 to 4500 K) at 94 to 99 K/ps, with its pressure corrected to DFT's, to 45% of their starting temperature, and then to 300 K in a few ps. VASP, in r²SCAN+rVV10 without spin, then relaxed each glass's atoms and volume at 0 K. Springs kept the hot anions from pairing. So fast a quench leaves more disorder than a real glass has, and the composition may really crystallise or unmix.", "cell": "Number 2 of 6. One cell's values scatter about the glass's.", "atoms_in_the_cell": {"Hf": 27, "La": 6, "O": 63}, "structure": {"method": "A learned potential's quench, last relaxed in r²SCAN+rVV10 by our DFT code.", "cubic_cell_side_angstrom": 10.782, "positions_angstrom": {"Hf": [[9.5, 0.06, 5.02], [1.59, 6.92, 1.62], [8.31, 2.63, 7.47], [10.73, 4.3, 1.56], [6.97, 9.04, 3.32], [7.71, 3.25, 1.04], [1.38, 3.71, 7.17], [3.72, 8.28, 3.94], [2.72, 3.06, 10.32], [7.27, 7.09, 6.13], [1.64, 2.18, 4.26], [1.49, 9.49, 10.12], [9.2, 8.26, 0.87], [3.38, 4.91, 3.56], [5.04, 0.83, 9.57], [4.26, 6.12, 6.4], [6.25, 0.0, 5.94], [6.44, 3.6, 4.27], [1.17, 10.01, 2.5], [5.73, 6.33, 1.58], [7.7, 0.28, 0.13], [4.43, 2.61, 6.68], [9.93, 3.71, 4.8], [2.28, 6.44, 9.24], [4.44, 8.9, 0.48], [8.75, 6.21, 3.42], [10.67, 1.44, 10.22]], "La": [[5.75, 4.57, 9.16], [4.55, 1.03, 2.61], [9.66, 5.64, 9.01], [0.68, 7.4, 5.9], [2.33, 10.5, 7.04], [8.88, 9.46, 8.15]], "O": [[7.6, 7.14, 1.99], [7.34, 5.48, 4.73], [10.09, 3.69, 6.94], [3.87, 1.77, 0.45], [2.23, 0.35, 3.79], [3.51, 10.09, 9.71], [10.48, 9.6, 6.21], [1.23, 2.66, 8.91], [9.0, 7.16, 7.13], [6.81, 10.58, 9.15], [4.69, 4.25, 5.27], [3.54, 7.13, 7.9], [5.47, 1.83, 5.02], [5.31, 4.82, 2.89], [8.72, 7.54, 9.98], [7.58, 10.7, 4.24], [3.25, 9.57, 2.0], [6.26, 2.73, 7.48], [1.33, 4.01, 5.18], [0.47, 8.6, 0.94], [2.85, 6.35, 4.91], [7.96, 4.24, 8.59], [8.13, 0.59, 6.63], [3.61, 6.65, 2.34], [6.61, 2.49, 2.6], [0.13, 2.93, 3.13], [5.38, 8.3, 2.3], [10.62, 1.66, 5.28], [1.08, 0.25, 0.71], [5.19, 9.89, 4.28], [0.86, 5.78, 10.74], [5.29, 7.2, 10.65], [2.72, 8.87, 5.61], [9.41, 10.05, 10.43], [6.85, 8.99, 6.64], [8.27, 7.97, 4.42], [5.62, 10.57, 0.63], [6.6, 4.85, 0.51], [9.15, 1.55, 8.92], [8.79, 4.24, 2.81], [10.19, 10.16, 3.3], [4.03, 2.45, 8.81], [3.41, 4.9, 10.19], [3.38, 4.39, 7.34], [4.69, 0.47, 7.26], [2.68, 7.79, 0.0], [9.04, 1.66, 0.84], [2.48, 1.97, 6.24], [10.19, 6.58, 1.98], [1.02, 8.13, 8.7], [1.64, 5.08, 2.46], [0.97, 2.89, 0.58], [5.27, 7.32, 4.99], [8.12, 2.98, 5.31], [1.55, 8.13, 3.32], [6.59, 2.11, 10.5], [10.18, 5.74, 4.74], [1.04, 5.61, 7.79], [7.87, 9.66, 1.64], [9.31, 4.24, 0.18], [3.2, 2.9, 3.24], [6.07, 5.99, 7.29], [0.75, 0.06, 8.85]]}}, "density": {"method": "The volume that VASP's r²SCAN+rVV10 gave after the learned potential's quench.", "known_error": "It was 4% from the measured density (root mean square) in 45 oxide glasses and dense films.", "g_per_cm3": 8.82}, "thermal_conductivity": {"method": "Calculated by the harmonic theory of Allen and Feldman, in r²SCAN+rVV10 without spin, by our plane-wave PAW DFT code. That relaxed the cell's atoms again at its volume, to 0.003 eV/Å, and found its force constants by perturbation theory, at 500 eV and Γ. They were interpolated to 4×4×4 wavevectors, with the long-ranged forces of the Born charges. A mode's diffusivity sums its couplings to the others by the heat flux, and we gave that sum's delta function a Gaussian's standard deviation of 1.1 meV, which is four spacings of the lower half of the modes. The modes have Bose–Einstein statistics, and the structure is frozen at every temperature. Anharmonicity, the long free paths of sound waves, any electrons' heat and a film's interfaces are left out.", "known_error": "It usually reads low, and it failed its check on films. For about 55 bulk oxide glasses at room temperature, it gave a median 0.8 of the measured value, and 0.65 to 1.1 for eight in ten. About a quarter of those were measured as diffusivities, which we multiplied by our own heat capacities. For 19 oxide and nitride films the median was 0.8 too, but that range was 0.5 to 1.6, and it predicted the changes between one laboratory's films no better than assuming none. In–Zn and In–Ga–Zn oxides read 0.45 to 0.75, and no oxide of Hf or Zr could be checked. Other temperatures are nearly unchecked, and the cold values can be much lower still, as Si₃N₄'s was at 100 K.", "at_300_k_w_per_m_k": 0.778, "along_x_y_and_z_at_300_k_w_per_m_k": [0.821, 0.787, 0.726], "by_temperature_w_per_m_k": {"100 K": 0.405, "150 K": 0.546, "200 K": 0.65, "250 K": 0.725, "300 K": 0.778, "400 K": 0.843, "500 K": 0.879, "600 K": 0.9}}, "dielectric_response": {"method": "Perturbation theory in r²SCAN+rVV10 by our DFT code, on a shifted 2×2×2 mesh, with the ions' part from the harmonic modes at Γ. One soft mode can dominate that part in a cell.", "known_error": "These weren't themselves checked against measurements. In 356 oxide cells both constants were a median 2% above those of a method in VASP, whose static constant erred by about 25% against measured oxides. That one was 1.6 to 1.8 times too high for five of nine films with much La or Zr, and only 0.4 to 0.6 of the four highest measured constants, those of Nb₂O₅, SrTa₂O₆, LaLuO₃ and a bismuth borate.", "electronic_dielectric_constant": 4.31, "static_dielectric_constant": 20.5, "mean_born_charges_e": {"Hf": 4.9, "La": 4.33, "O": -2.51}}, "run_times": ["r²SCAN+rVV10 relaxation, perturbation theory with a field and Allen–Feldman sums in our DFT code (96 atoms): 775 s on 16 vCPUs (AMD EPYC)."]}